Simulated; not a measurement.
{"formula": "Ba2Nd2Cu2Ti2O11", "space_group": "P4/mmm", "property": "refractive index and optical absorption", "method": {"name": "r²SCAN by independent particles, moved to HSE06's gap, without excitons, local fields, phonons or spin–orbit coupling", "program": "our DFT code", "known_error": "We have no test on magnets or with 4f electrons held in the core, and in our tests on 54 other crystals with direct gaps over 1.2 eV, it missed the refractive index measured below the gap by 3% on average."}, "notes": ["The onsets share the error of HSE06's gap. In our tests on nine magnetic oxides of copper, HSE06's gap was always wider than the measured one, by 1.4 eV on average.", "The remaining notes are on the crystal's structure and ground state.", "Nd is calculated as trivalent, with its 4f electrons held in the core, so their moment and levels are left out. Its PAW file is pslibrary's, regenerated with an added f projector that was set by agreement with VASP.", "r²SCAN can choose the wrong magnetic order, or give one to a crystal that really has none."], "caution": "Some of these results are doubtful; see the notes after them.", "values": {"refractive_index_at_long_wavelengths": 2.24, "electronic_permittivity": 5.02, "refractive_index_at_589_nm": 2.36, "refractive_index_at_589_nm_by_polarisation": {"across c": 2.45, "along c": 2.15}, "birefringence_at_long_wavelengths": 0.202, "birefringence_at_589_nm": 0.3, "abbe_number": 12, "onset_of_direct_absorption_at_1_per_μm_eV": 3.35, "onset_above_band_gap_eV": 0.65, "onset_of_direct_absorption_at_10_per_μm_eV": 3.41, "direct_absorption_at_589_nm_per_μm": 0, "efficiency_of_an_ideal_solar_cell_0.5_μm_thick_by_direct_absorption_percent": 1.5}, "structure": {"cell": {"a": 3.907, "c": 15.822}, "sites": [["Ba", "2g", 0, 0, 0.2665], ["Nd", "1a", 0, 0, 0], ["Nd", "1b", 0, 0, 0.5], ["Cu", "2h", 0.5, 0.5, 0.3929], ["Ti", "2h", 0.5, 0.5, 0.1265], ["O", "1c", 0.5, 0.5, 0], ["O", "2h", 0.5, 0.5, 0.243], ["O", "4i", 0, 0.5, 0.1134], ["O", "4i", 0, 0.5, 0.4032]], "relaxed_in": "r²SCAN", "starting_structure": "a measured one from the Crystallography Open Database"}, "ground_state": {"method": "r²SCAN", "program": "our DFT code", "energy_above_hull_meV_per_atom": 0, "magnetic_order_without_4f_moments": "antiferromagnetic"}, "notes_on_the_results": {"notes": ["Every transition is moved up by 2.16 eV, which makes the least direct gap 3.35 eV, as in HSE06. The band gap in HSE06 is 2.70 eV, and without phonons nothing is absorbed between the two.", "The transition across r²SCAN's least direct gap is weak: its Kane energy 2|p|²/m is 0.01 eV, as a mean over polarisations (0.02 across c and 0.00 along c). Several states lie at each end, and the Kane energy is summed over those at one end. The first transition at that point whose mean Kane energy is 1 eV or more lies 1.45 eV higher. But absorption is strong just above that gap, so the transition across the least direct gap doesn't describe the edge.", "The polarisations' onsets lie close together: their spread, from where one reaches 1 per μm to where all do, is 0.01 eV.", "Up to 10 eV, the mean ε₂, smoothed, has peaks of 8.2 at 3.5 eV, 1.0 at 4.9 eV, 5.2 at 7.0 eV and 4.5 at 8.2 eV.", "Sunlight (AM1.5G) offers 4.0 mA/cm² above the band gap of 2.70 eV, of which a film 500 nm thick on a mirror, with no reflection at its front, absorbs 0.7 by direct transitions. With only the radiative loss of a perfect absorber with that gap, a film's efficiency would be 1.5%. With so indirect a gap a real film also absorbs with a phonon's help, as silicon does, and could be far more efficient. That is as uncertain as the absorption near the edge.", "The shift exceeds the gap that it corrects, so the strength of the absorption near the edge is uncertain. Where that absorption is strong, the index is uncertain too, even at long wavelengths. In a magnet one shift for all transitions is crude, and those within an ion's own shell, which colour many such crystals, are missing. The 4f electrons of Nd are held in the core, so every transition from or to them is missing, and the real crystal can absorb light below these onsets.", "The remaining notes are on the crystal's structure and ground state.", "Without a U, the gap in r²SCAN of a compound with moments on an open d shell can be several times too narrow."]}, "run_times": {"this_property": ["Our DFT code, HSE06 single point with band energies (38 atoms, 16 k-points, bands at 3 k-points, spin-polarised): 7.2 min on 32 vCPUs (AMD EPYC).", "Our DFT code, r²SCAN single point with independent-particle optics, 2 runs (38 atoms, 100 k-points, spin-polarised): 92 s (1 k-point for the optics, 108 empty bands) and 29 min (167 empty bands) on 16 vCPUs (AMD EPYC).", "Together these used 12 vCPU-hours."]}}